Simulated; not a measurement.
{"formula": "K3YU2Te6", "space_group": "C2/m", "property": "magnetic ground state among collinear orders", "method": {"name": "r²SCAN+rVV10", "program": "dft", "known_error": "On compounds of Ce, Yb and the actinides in our tests, it told rightly whether a magnet has a net moment or is an antiferromagnet in 29 of 41, and gave moments to 30 of 43 that have no magnetic order. Its competing phases and elements may have used any of our builds. Put on one zero, their energies agreed within 0.13 meV per atom in nine of ten, but about one magnetic run in fifty ended in another state."}, "notes": ["The moments are spins alone, and a site's is that within a sphere whose radius is about 0.4 of its atom's shortest bond.", "A label such as Te1 counts that element's sites, in the structure's order.", "The values with spin–orbit coupling rest on a further run, with no atom moved and the spins started along c. All the others leave it out. A small change in an actinide's spin doesn't show that the coupling matters little.", "A partly filled 5f shell has several states in r²SCAN, and a calculation can end in one that is up to 0.1 eV per atom above the lowest, with another gap and another ranking of the magnetic orders.", "The moments on uranium are the spins alone, without the orbital moment, which opposes the spin and is usually as large or larger. The real moments on uranium, and their order, may be quite different, or they may vanish.", "The ground state's two gaps alone don't show whether spin–orbit coupling has inverted the bands.", "With spin–orbit coupling a gap in r²SCAN+rVV10 is usually too narrow, unless the bands are inverted, so it needn't be nearer the real one than the gap without."], "caution": "Some of these results are doubtful; see the notes after them.", "values": {"magnetic_order": "ferromagnetic", "kind_of_order_is_decided_in_this_method": false, "net_moment_μB_per_formula_unit": 6.0, "magnetisation_T": 0.16, "site_moments_μB": {"U": 2.82, "Te1": -0.03}, "with_spin_orbit": {"sizes_of_spin_moments_μB": {"U": 2.65}, "net_spin_moment_μB_per_formula_unit": 5.78}, "without_it_on_the_same_k_points": {"sizes_of_spin_moments_μB": {"U": 2.82}, "net_spin_moment_μB_per_formula_unit": 6.0}, "list_of_orders": [{"order": "spins opposed in 1/3 of the U–U pairs at 4.55 Å and all at 8.52 Å", "energy_meV_per_magnetic_atom": -39}, {"order": "spins opposed in 1/3 of the U–U pairs at 4.55 Å and none at 8.52 Å", "energy_meV_per_magnetic_atom": -37}, {"order": "spins opposed in none of the U–U pairs at 4.55 Å and all at 8.52 Å", "energy_meV_per_magnetic_atom": -36}, {"order": "spins opposed in 2/3 of the U–U pairs at 4.55 Å and all at 8.52 Å", "energy_meV_per_magnetic_atom": -34}, {"order": "spins opposed in all of the U–U pairs at 4.55 Å and all at 8.52 Å", "energy_meV_per_magnetic_atom": -33}, {"order": "parallel spins", "energy_meV_per_magnetic_atom": 0}]}, "structure": {"cell": {"a": 7.889, "b": 13.664, "c": 8.522, "beta": 107.98}, "sites": [["K", "2a", 0, 0, 0], ["K", "4g", 0, 0.3312, 0], ["Y", "2d", 0, 0.5, 0.5], ["U", "4h", 0, 0.1664, 0.5], ["Te", "4i", 0.2462, 0, 0.7166], ["Te", "8j", 0.235, 0.3369, 0.7159]], "relaxed_in": "r²SCAN+rVV10", "starting_structure": "a calculated one from the Alexandria database"}, "ground_state": {"method": "r²SCAN+rVV10", "program": "dft", "energy_above_hull_meV_per_atom": 2}, "notes_on_the_results": {"notes": ["By their coarse meshes of k-points, the list's energies can be several meV off.", "The magnetic order is undecided, since the lowest states are too close to rank with confidence. One of them has opposed spins and no net moment, and the values are for another.", "This is the lowest state found from 13 collinear starts. The list's distances and energies, per U, are from rougher runs with fewer k-points, on the structure relaxed from parallel spins. With the full k-points, and relaxed only where that promised a gain, the best other state (spins opposed in none of the pairs at 4.55 Å and all at 8.52 Å) lies 0.2 meV per U higher. The list leaves out further states, from −34 up.", "The rougher runs and the final ones disagree by far more than their k-points explain, so they probably reached different fillings of the orbitals. So the differences from parallel spins in the list aren't couplings of the spins, and the order is in doubt.", "In r²SCAN+rVV10, a gap as narrow as this crystal's is often half the real one, or less."]}}